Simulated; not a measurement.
{"formula": "Ba6Rh2AsBr3", "space_group": "C2/m", "property": "refractive index and optical absorption", "method": {"name": "r²SCAN+rVV10 by independent particles, moved to HSE06's gap, without excitons, local fields, phonons or spin–orbit coupling", "program": "dft", "known_error": "In our tests on 54 crystals with direct gaps over 1.2 eV, it missed the refractive index measured below the gap by 3% on average, while Abbe numbers were about a quarter too high, and absorption near the edge was often only half the measured."}, "notes": ["The onsets share the error of HSE06's gap. In our tests on 13 compounds of Ru, Rh or Os without moments, to which it gave under 2.3 eV, HSE06's gap was always wider than the measured one, by 0.35 eV on average.", "Coordinates of k are in the reciprocal axes of the conventional cell.", "The remaining notes are on the crystal's structure and ground state.", "In our tests on compounds of Rh, Ir, Pd, Pt or Au with oxygen or a halogen, the gap in r²SCAN+rVV10 was typically 30 to 50% narrower than HSE06's, which may itself be too wide."], "values": {"refractive_index_at_long_wavelengths": 2.89, "electronic_permittivity": 8.37, "refractive_index_at_589_nm": 3.31, "refractive_index_at_589_nm_by_polarisation": {"at 35° from c": 3.2, "along b": 3.33, "at 53° from a": 3.41}, "birefringence_at_long_wavelengths": 0.168, "birefringence_at_589_nm": 0.206, "abbe_number": null, "onset_of_direct_absorption_at_1_per_μm_eV": 1.49, "onset_above_band_gap_eV": 0.26, "onset_of_direct_absorption_at_10_per_μm_eV": 1.77, "direct_absorption_at_589_nm_per_μm": 33, "efficiency_of_an_ideal_solar_cell_0.5_μm_thick_by_direct_absorption_percent": 25.8}, "structure": {"cell": {"a": 7.923, "b": 13.724, "c": 8.273, "beta": 108.65}, "sites": [["Ba", "4i", 0.2747, 0, 0.7894], ["Ba", "8j", 0.2428, 0.1726, 0.2106], ["Rh", "4g", 0, 0.333, 0], ["As", "2a", 0, 0, 0], ["Br", "2d", 0, 0.5, 0.5], ["Br", "4h", 0, 0.1642, 0.5]], "relaxed_in": "r²SCAN+rVV10", "starting_structure": "a calculated one from the Alexandria database"}, "ground_state": {"method": "r²SCAN+rVV10", "program": "dft", "energy_above_hull_meV_per_atom": 2, "magnetic_order": "none"}, "notes_on_the_results": {"notes": ["Every transition is moved up by 0.08 eV, which makes the least direct gap 1.24 eV, as in HSE06. That is also its band gap, to within 0.02 eV.", "The transition across r²SCAN+rVV10's least direct gap, at the zone-boundary point k = (0, 0, 0.5), is forbidden or nearly so: its Kane energy 2|p|²/m is under 0.01 eV. The first transition at that point whose mean Kane energy is 1 eV or more lies 0.61 eV higher.", "Some polarisation reaches 1 per μm at 1.47 eV, and at 1.64 eV all of them do, a spread of 0.17 eV. The first polarisation lies at 7° from a and the last perpendicular to the ab plane, 81° apart.", "Up to 8 eV, the mean ε₂, smoothed by 0.1 eV, has peaks of 11 at 2.3 eV and 4.9 at 5.1 eV.", "Light of 589 nm lies above the direct gap, so the index there is the real part of a complex one, which we haven't tested and which can change fast with the wavelength. The mean index doesn't rise from 656 nm to 486, where it is 4.03 and 2.78, so it has no Abbe number.", "Sunlight (AM1.5G) offers 38.4 mA/cm² above the band gap of 1.23 eV, of which a film 500 nm thick on a mirror, with no reflection at its front, absorbs 30.0. With only the radiative loss of a perfect absorber with that gap, a film's efficiency would be 25.8%."]}, "run_times": {"this_property": ["HSE06 single point with band energies (12 atoms, 36 k-points, bands at 4 k-points): 25 s on 32 vCPUs (Intel Xeon).", "r²SCAN+rVV10 single point with independent-particle optics (12 atoms, 36 k-points, 178 bands, k·p interpolation between the k-points): 3.2 min on 4 vCPUs (Intel Xeon).", "r²SCAN+rVV10 single point with independent-particle optics (12 atoms, 36 k-points, 1 k-point for the optics, 61 empty bands): 91 s on 4 vCPUs (Intel Xeon).", "Together these used 32 vCPU-minutes."]}}